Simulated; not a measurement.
{"formula": "SrCO3", "space_group": "Pnma", "property": "point defect", "of": {"defect": "interstitial Cu"}, "method": {"name": "r²SCAN supercell at one k-point, searched from several starting structures in PBEsol, relaxed in VASP, given its energies by single points in our DFT code, corrected for its size, and set against HSE06's band edges", "program": "VASP 6.6.1 for the supercells' structures, with our DFT code for their energies, our DFT code for the band edges and the permittivity, our DFT code for the search for higher spins, and pydefect 0.10.1 for the correction", "known_error": "Twenty-nine levels of Ti to Cu, nearly all in tetrahedral semiconductors, were 0.2 eV from measured ones on average, but both in gaps of over 3.5 eV were 0.8 too high; formation energies were 0.5 eV off for Schottky and Frenkel pairs, nearly all in halides, and a like calculation of neutral oxygen vacancies was 0.8 eV off. All those tests but the oxygen vacancies' had VASP's energies for the supercells, and not our DFT code's. For those energies the cells weren't relaxed again in our DFT code, which would usually change the energies only slightly. A capture's relaxation and emission peak are more sensitive to that."}, "notes": ["Charges from +3 to −1 were calculated, in a supercell of 80 atoms whose images lie 10.3 Å apart. There, at one mean-value k-point, away from Γ, VASP relaxed twelve defect structures with PBEsol, and then, with r²SCAN, the best at each charge that the defect held. A relaxation stops, often at its first step in the second functional, once it is predicted to gain under 4 meV more in the first or 8 meV in the second, and that gain is counted. One that runs out of steps may have up to 50 meV left. The size correction (after Kumagai and Oba) uses a static permittivity of 6.3 to 7.9 by axis.", "Where Cu has a partly filled d or f shell, its levels are less sure, since r²SCAN misplaces such a shell.", "The remaining notes are on the crystal's structure and ground state.", "The gap in r²SCAN is typically 20 to 30% too narrow, by our tests."], "caution": "Some of these results are doubtful; see the notes after them.", "structure": {"cell": {"a": 5.987, "b": 5.114, "c": 8.434}, "sites": [["Sr", "4c", 0.2434, 0.25, 0.0837], ["C", "4c", 0.087, 0.25, 0.7416], ["O", "4c", 0.0963, 0.25, 0.5894], ["O", "8d", 0.0876, 0.0321, 0.8183]], "relaxed_in": "r²SCAN", "starting_structure": "a measured one from the Crystallography Open Database"}, "values": {"host_band_gap_eV": 6.44, "stable_charges": [2, 1, -1], "further_charges_may_be_stable": true, "transition_levels": [{"charges": "+2/+1", "above_valence_band_eV": 0.98, "below_conduction_band_eV": 5.46}, {"charges": "+1/-1", "above_valence_band_eV": 4.98, "below_conduction_band_eV": 1.47}], "formation_energy_with_fermi_level_at_valence_band_top_eV": {"+2": -1.52, "+1": -0.54, "0": 4.67, "-1": 9.41}, "formation_energy_with_fermi_level_in_mid_gap_eV": 2.68, "growth_for_these_energies": {"favours_the_defect": "most", "chemical_potentials_from_elements_at_0_K_eV": {"Cu": 0.0}, "in_equilibrium_with": ["elemental Cu"]}, "unpaired_electrons": {"+2": 1, "+1": 0, "-1": 0}, "capture_of_a_carrier": {"charge_before": -1, "captures": "hole", "zero_phonon_line_eV": 4.74, "relaxation_energy_eV": 1.64, "mean_phonon_energy_meV": 49, "huang_rhys_factor": null, "classical_barrier_to_nonradiative_capture_eV": null, "emission_peak_if_radiative_eV": 3.1, "emission_width_at_300_K_eV": 0.78}}, "ground_state": {"method": "r²SCAN", "program": "our DFT code", "energy_above_hull_meV_per_atom": 0, "magnetic_order": "none"}, "notes_on_the_results": {"notes": ["Aligned by the mean electrostatic potential, HSE06's valence-band top lies 0.89 eV below r²SCAN's, and its conduction-band bottom 0.46 eV above r²SCAN's, whose gap is 5.09 eV with the supercell's settings. Unless it is said below, a deep level stays put while those edges move, so its depth changes by that edge's shift.", "The formation energies and levels are from single points in our DFT code with r²SCAN, at the same k-point, on the structures that VASP relaxed: the perfect cell's and the defect's at charges of +3, +2, +1, 0 and −1. The elements' energies are our DFT code's too, as the chemical potentials are. The structures, the spins, the orbitals that decide which states count and the relaxation that follows a capture are VASP's. So are r²SCAN's own gap and band edges above, and the energy by which the perfect crystal traps a carrier, which therefore compares only roughly with the energies here.", "The level (+1/−1) takes more than one electron at once (negative U), and there the charge 0 lies 0.23 eV higher.", "At a charge of +1, it has 2 O at 1.84 Å. At a charge of +2, with one unpaired electron and 61% of the atoms' spin on one Cu, it has 5 O at 1.86 to 2.26 Å, and 2 O atoms have moved 0.8 to 0.9 Å towards it. At a charge of −1, it has 2 O at 2.36 to 2.46 Å and 1 Sr at 2.87 Å, and one O atom has moved 1.5 Å away from it.", "At a charge of +3 it or the atoms near it can rearrange, but the best such structure that was found seems to miss being stable by 0.41 eV (which isn't settled) where it comes nearest: it has 5 O at 1.92 to 2.17 Å.", "Where a closed shell's last filled and first empty orbitals lay close in energy and were at least partly localised, our DFT code relaxed it in r²SCAN both without spin and as a triplet. For the charge of +3, where they lay 0.14 eV apart, the triplet puts a hole into the valence band, and so isn't counted as a state of the defect; its total energy is 0.19 eV lower than the closed shell's. With the true, wider gap the defect might hold such a triplet, so the spin at +3 is unsure in r²SCAN. No state with opposed spins and no net moment was sought.", "At a charge of −1 the defect can capture a hole from the valence-band top, which frees 4.74 eV. The atoms then move, by 6.9 amu^½ Å in mass-weighted distance, and give 1.64 eV to phonons, so the emission peaks at 3.10 eV. Of that relaxation, 0.45 eV is the correction for the cell's size, mostly for the ions' polarisation beyond it. The motion and its forces are only those within the cell. By the forces that set off that motion, the phonons' mean energy is 49 meV. That makes the band 0.67 eV wide at half its height in the cold, and 0.78 eV at 300 K. The classical barrier to capture and the Huang–Rhys factor are too sensitive to the small forces that were left on the initial structure to be given. Any error in HSE06's gap passes into these energies. This capture is at the level (0/−1), 4.74 eV above the valence-band top and 1.70 eV below the conduction-band bottom. That isn't among the levels above, since the state at a charge of 0 seems to miss being stable by 0.23 eV (which isn't settled) where it comes nearest. In that state, with one unpaired electron and 45% of the atoms' spin on one Cu, it has 3 O at 2.02 to 2.25 Å. Stiff modes rule the phonons' mean energy, so a Huang–Rhys factor made from it would be a lower bound. This isn't the light of a transition within Cu's own d or f shells, which wasn't calculated. The hole is taken from its band's edge, though by this method it first traps itself in this crystal, by 0.79 eV, which would lower the zero-phonon line by as much. In our tests in GaN, this method's emission peaks were 0.15 to 0.9 eV too low.", "This method gives each carrier all of its band edge's move from r²SCAN to HSE06, or none of it, though a carrier may really take a part. Carriers that several atoms near the defect share are given none, which may leave the calculated state too low at a charge of +3 and +2. So the energy at a charge of +3 turns on that, and isn't settled.", "These numbers aren't settled, and are only for information. With the Fermi level at the valence-band top, the formation energy came out at −1.11 eV at a charge of +3.", "With the Fermi level less than 0.76 eV above the valence-band top its energy is below zero, so it would form until it had pushed the Fermi level back.", "By this method, the last hole at a charge of +2 is bound hardly more deeply, if at all, than one that traps itself in the perfect crystal, which gains 0.79 eV with its self-interaction avoided. So it may belong or pass to the host, and that charge may not be stable. Each charge's spin was chosen at a k-point that splits degenerate levels, and in PBEsol unless another came close there or a triplet was run as above, so a higher one may be the true one. Only its likeliest places were calculated, so a lower one may have been missed. Only the nearest neighbours are listed, so longer bonds may be left out. HSE06 often makes so wide a gap too narrow, by a few tenths of an eV or, in the widest, by over 2 eV, so levels may lie further from one edge or both than is given, and one just inside the true gap may be missed. The edges' error also passes into the formation energies of charged states, and of those with a shallow or localised carrier."]}, "run_times": {"this_property": ["Our DFT code, r²SCAN single point (20 atoms, 36 k-points): 4 s on 4 vCPUs (AMD EPYC).", "Our DFT code, HSE06 single point with band energies (20 atoms, 24 k-points, bands at 1 k-point): 35 s on 16 vCPUs (Intel Xeon).", "Our DFT code, r²SCAN single point with band energies (20 atoms, 90 k-points, bands at 4 k-points): 10 s on 4 vCPUs (AMD EPYC).", "Our DFT code, r²SCAN DFPT Γ-point phonons, permittivity and Born charges with their ground state (20 atoms, 36 k-points, further k-points of its own for the field's response): 32 s on 16 vCPUs (AMD EPYC).", "pydefect, finite-size charge corrections, 16 runs: 2 to 3 s each on 4 vCPUs, summing to 37 s.", "Our DFT code, r²SCAN relaxation of a supercell's atoms, to compare its spins, 2 runs (81 atoms, 1 k-point): 42 s (2 steps) and 2.5 min (spin-polarised, 5 steps) on 4 vCPUs (Intel Xeon).", "Our DFT code, r²SCAN single point, 6 runs (1 k-point): from 26 s (80 atoms) to 2.3 min (81 atoms, spin-polarised, charged cell) on 4 vCPUs (Intel Xeon), summing to 7.9 min.", "Its runs, timed or not, include those on the perfect crystal, and any on an element, but not those behind its hull of competing phases."]}}